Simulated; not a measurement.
{"formula": "RuSbO4", "space_group": "P2_1/c", "property": "refractive index and optical absorption", "method": {"name": "r²SCAN by independent particles, moved to HSE06's gap, without excitons, local fields, phonons or spin–orbit coupling", "program": "dft", "known_error": "We have no test on magnets, and in our tests on 54 other crystals with direct gaps over 1.2 eV, it missed the refractive index measured below the gap by 3% on average."}, "notes": ["Spin–orbit coupling, which is left out, may change the gap and this spectrum.", "The onsets share the error of HSE06's gap. In our one test on a magnet of a 4d or 5d metal HSE06's gap was about 2 eV wider than the measured one, and in 44 magnetic insulators of 3d metals it missed by 0.7 eV on average.", "The remaining notes are on the crystal's structure and ground state.", "The magnetic orders were compared without spin–orbit coupling, which is strong on Ru, and can change which is lowest.", "r²SCAN can choose the wrong magnetic order, or give one to a crystal that really has none."], "caution": "Some of these results are doubtful; see the notes after them.", "values": {"refractive_index_at_long_wavelengths": 2.57, "electronic_permittivity": 6.59, "refractive_index_at_589_nm": 3.13, "refractive_index_at_589_nm_by_polarisation": {"at 6° from a": 2.99, "along b": 3.1, "nearly perpendicular to the ab plane": 3.28}, "birefringence_at_long_wavelengths": 0.22, "birefringence_at_589_nm": 0.287, "abbe_number": null, "onset_of_direct_absorption_at_1_per_μm_eV": 2.13, "onset_above_band_gap_eV": 0.09, "onset_of_direct_absorption_at_10_per_μm_eV": 2.22, "direct_absorption_at_589_nm_per_μm": 0, "efficiency_of_an_ideal_solar_cell_0.5_μm_thick_by_direct_absorption_percent": 18.9}, "structure": {"cell": {"a": 5.576, "b": 4.647, "c": 5.612, "beta": 111.58}, "sites": [["Ru", "2a", 0, 0, 0], ["Sb", "2d", 0.5, 0, 0.5], ["O", "4e", 0.156, 0.1913, 0.3517], ["O", "4e", 0.3519, 0.6979, 0.6616]], "relaxed_in": "r²SCAN", "starting_structure": "a calculated one from the Alexandria database"}, "ground_state": {"method": "r²SCAN", "program": "dft", "energy_above_hull_meV_per_atom": 0, "magnetic_order": "antiferromagnetic"}, "notes_on_the_results": {"notes": ["Every transition is moved up by 1.25 eV, which makes the least direct gap 2.12 eV, as in HSE06. The band gap in HSE06 is 2.04 eV, and without phonons nothing is absorbed between the two.", "The transition across r²SCAN's least direct gap is weak: its Kane energy 2|p|²/m is 0.03 eV, as a mean over polarisations. That is summed over the 2 transitions within about 0.03 eV of the lowest. No transition at that point up to 3.0 eV higher has a mean Kane energy of 1 eV. But absorption is strong just above that gap, so the transition across the least direct gap doesn't describe the edge.", "The polarisations' onsets lie close together: their spread, from where one reaches 1 per μm to where all do, is 0.01 eV.", "Up to 9 eV, the mean ε₂, smoothed by 0.1 eV, has peaks of 5.2 at 2.8 eV, 5.6 at 3.2 eV and 5.9 at 7.9 eV.", "The mean index rises by 0.4646 from 656 to 486 nm, for an Abbe number of 4.6, which doesn't count, since the crystal absorbs at or near those wavelengths.", "Sunlight (AM1.5G) offers 13.7 mA/cm² above the band gap of 2.04 eV, of which a film 500 nm thick on a mirror, with no reflection at its front, absorbs 11.8 by direct transitions. With only the radiative loss of a perfect absorber with that gap, a film's efficiency would be 18.9%. That is as uncertain as the absorption near the edge.", "The shift exceeds the gap that it corrects, so the strength of the absorption near the edge is uncertain. Where that absorption is strong, the index is uncertain too, even at long wavelengths. In a magnet one shift for all transitions is crude, and those within an ion's own shell, which colour many such crystals, are missing. If p, d or f levels of Sb form a band edge, spin–orbit coupling mixes them, which can brighten a weak or forbidden transition, though not one that parity forbids.", "The remaining notes are on the crystal's structure and ground state.", "Without a U, the gap in r²SCAN of a compound with moments on an open d shell can be several times too narrow."]}, "run_times": {"this_property": ["HSE06 single point with band energies (24 atoms, 32 k-points, bands at 8 k-points, spin-polarised): 64 s on 16 vCPUs (AMD EPYC).", "r²SCAN single point with independent-particle optics (24 atoms, 144 k-points, 72-point k-mesh for the optics, 193 bands, k·p interpolation between the k-points, spin-polarised): 71 s on 16 vCPUs (AMD EPYC).", "r²SCAN single point with independent-particle optics (24 atoms, 144 k-points, 1 k-point for the optics, 50 empty bands, spin-polarised): 57 s on 16 vCPUs (AMD EPYC).", "Together these used 51 vCPU-minutes."]}}